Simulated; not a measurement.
{"formula": "AgNi2IrO6", "space_group": "R3", "property": "relaxed structure and formation energy", "method": {"name": "r²SCAN+U (U = 2.4 eV on Ni)", "program": "The DFT code, and the DFT code for spin–orbit coupling, in r²SCAN's locally collinear form", "known_error": "On oxides and halides with a U in our tests, it missed measured formation enthalpies by 0.03 eV per atom and volumes by 1% on average. Its competing phases and elements may have used any of our builds. Put on one zero, their energies agreed within 0.13 meV per atom in nine of ten, but about one magnetic run in fifty ended in another state."}, "notes": ["A learned potential took the relaxation's first steps, and DFT finished it. No distortion of lower symmetry was looked for, except any that an order of spins or orbitals brings, so the crystal may be unstable against one.", "The values with spin–orbit coupling rest on a further run, with no atom moved and the spins started along c. All the others leave it out.", "The hull is built from a list of measured and predicted phases of these elements, in the same method. Most of those were relaxed by a learned potential and then loosely by DFT, which in a few left the potential's cell as it was.", "The energies of the metals with a U, and of O₂, F₂ and Cl₂, each have a shift that is fitted to measured formation enthalpies.", "The states at the Fermi level are averaged over about 0.1 eV.", "A label such as Ni1 counts that element's sites, in the structure's order.", "The formation energy is relative to fcc Ag, Ni's fitted energy, fcc Ir and O₂'s fitted energy.", "Our list of phases has no other structure of this formula, so none was compared.", "The magnetic orders were compared without spin–orbit coupling, which is strong on Ir, and can change which is lowest.", "r²SCAN+U can choose the wrong magnetic order, or give one to a crystal that really has none."], "caution": "Some of these results are doubtful; see the notes after them.", "structure": {"cell": {"a": 5.175, "c": 14.033}, "sites": [["Ag", "3a", 0, 0, 0], ["Ni", "3a", 0, 0, 0.2043], ["Ni", "3a", 0, 0, 0.7136], ["Ir", "3a", 0, 0, 0.5136], ["O", "9b", 0.0112, 0.3344, 0.1158], ["O", "9b", 0.0671, 0.7008, 0.2714]], "relaxed_in": "r²SCAN+U (U = 2.4 eV on Ni)", "before_relaxation": {"source": "a calculated one from the Alexandria database", "space_group": "R3", "cell": {"a": 5.239, "c": 14.189}, "sites": [["Ag", "3a", 0, 0, 0], ["Ni", "3a", 0, 0, 0.204], ["Ni", "3a", 0, 0, 0.7136], ["Ir", "3a", 0, 0, 0.5136], ["O", "9b", 0.0124, 0.3336, 0.1153], ["O", "9b", 0.0652, 0.6984, 0.2709]]}}, "values": {"formation_energy_eV_per_atom": -0.82, "energy_above_hull_meV_per_atom": 86, "band_gap_eV": 0.0, "states_at_fermi_level_per_eV_per_atom": 0.34, "unenhanced_sommerfeld_coefficient_mJ_per_K2_per_mol_of_atoms": 0.81, "density_g_per_cm3": 7.86, "volume_Å3_per_atom": 10.85, "magnetic_order": "ferrimagnetic", "kind_of_order_is_decided_in_this_method": false, "net_moment_μB_per_formula_unit": 2.11, "formation_energy_with_spin_orbit_eV_per_atom": -0.83, "band_gap_with_spin_orbit_eV": 0.0, "states_at_fermi_level_with_spin_orbit_per_eV_per_atom": 0.41, "dimensions_of_bonding": 3, "is_polar": true, "nearest_neighbours_Å": {"Ir–O": 1.92, "Ni–O": 1.99, "Ag–O": 2.17}, "neighbours": {"Ag": "6 O (3 at 2.17 and 3 at 2.35 Å) [AgO₆ octahedron, angles 78 to 105°]", "Ni1": "6 O (3 at 1.99 and 3 at 2.11 Å) [NiO₆ octahedron, angles 79 to 99°]", "Ni2": "6 O (3 at 2.03 and 3 at 2.12 Å) [NiO₆ octahedron, angles 74 to 99°]", "Ir": "6 O (3 at 1.92 and 3 at 1.95 Å) [IrO₆ octahedron, angles 82 to 100°]", "O1": "1 Ir at 1.92 Å, 2 Ni at 2.03 and 2.11 Å and 1 Ag at 2.35 Å", "O2": "1 Ir at 1.95 Å, 2 Ni at 1.99 and 2.12 Å and 1 Ag at 2.17 Å"}, "shortest_distances_of_other_pairs_Å": {"Ni–Ir": 2.81, "Ag–Ni": 2.87, "Ag–Ir": 3.68, "Ni–Ni": 3.72}, "lowest_mixture_of_other_formulas": [{"formula": "NiIrO4", "space_group": "Cmmm", "share_of_atoms": 0.6, "formation_energy_eV_per_atom": -1.003, "structure_is_from": "OQMD"}, {"formula": "AgNiO2", "space_group": "P6_3/mmc", "share_of_atoms": 0.4, "formation_energy_eV_per_atom": -0.76, "structure_is_from": "the Materials Project"}], "energy_above_that_mixture_meV_per_atom": 86}, "notes_on_the_results": {"notes": ["In a separate calculation of its elastic constants at 0 K, a strain lowered the structure's energy, so it came out mechanically unstable. These values are for it undistorted.", "Through its 6 O, Ag shares a face with 1 Ni, edges with 3 Ni, and corners with 3 Ni and 6 Ir. Through its 6 O, Ni1 shares a face with 1 Ag, edges with 3 Ir, and corners with 3 Ag and 6 Ni (Ni–O–Ni 128 to 141°). Through its 6 O, Ni2 shares a face with 1 Ir, edges with 3 Ag, and corners with 6 Ni (Ni–O–Ni 128 to 141°) and 3 Ir. Through its 6 O, Ir shares a face with 1 Ni, edges with 3 Ni, and corners with 6 Ag and 3 Ni.", "The magnetic order is undecided, since the lowest states are too close to rank with confidence.", "Occupations of the d shells' natural orbitals, out of 1 for each spin, with U = 2.4 eV on Ni: Ni1, majority 1.00, 0.99 × 2, 0.97 × 2 and minority 0.99 × 3, 0.16 × 2; Ni2, majority 0.99 × 3, 0.97 × 2 and minority 1.00, 0.99 × 2, 0.16 × 2.", "The electrons with a U may settle in several states, and this is the lowest that a search found in this cell.", "The crystal comes out as a metal with its U, which suits insulators: a U favours moments, and an order of charges or orbitals that would open a gap can be missed.", "That build's U acts on slightly different orbitals, and its runs started from the ground state's moments, but not from its filling of the orbitals. Of the runs with and without the coupling, the DFT code warned, as it usually does for a metal with a U, that a state with another order of spins, orbitals or charges may be lower and have a gap.", "With spin–orbit coupling, Ir's spin density can point many ways within each atom, and r²SCAN has no unique form for that. The run with it takes the locally collinear form, which follows the spin's direction at each point. The gap and Ir's spin can depend strongly on that choice, and on the code. The projected form, which is the DFT code's default and takes only the spin along one axis, tends to give narrower gaps, and the multicollinear form wider ones. None is known to be the most accurate. We haven't tested this form's energies or densities of states against another code."]}, "run_times": {"relaxation_and_ground_state": ["The learned potential PET-OMat, first guess at the structure, which DFT may not use (10 atoms): 8 s on 4 vCPUs (Intel Xeon).", "r²SCAN+U single point, 2 runs (10 atoms, spin-polarised): 36 s (98 k-points) and 58 s (196 k-points, light settings) on 4 vCPUs (AMD EPYC).", "r²SCAN+U search for the lowest filling of the orbitals, 2 runs (10 atoms, 25 k-points, spin-polarised, light settings): 12 to 19 s each on 4 vCPUs (AMD EPYC).", "r²SCAN+U single point, 9 runs (10 atoms): from 9 s (4×4×4 k-mesh, spin-polarised, light settings) to 21 s (196 k-points, spin-polarised, light settings) on 4 vCPUs (AMD EPYC), summing to 2.3 min.", "r²SCAN+U single point, 7 runs (spin-polarised): from 7 s (20 atoms, 98 k-points, light settings) to 35 s (20 atoms, 500 k-points) on 16 vCPUs (AMD EPYC), summing to 1.9 min.", "r²SCAN+U relaxation, 2 runs (spin-polarised, 6 steps): 23 s (10 atoms, 7×7×7 k-mesh) and 36 s (20 atoms, 196 k-points) on 16 vCPUs (AMD EPYC).", "r²SCAN+U single point with band energies, 3 runs (10 atoms, 10×10×10 k-mesh, spin-polarised): from 26 s (bands at 38 k-points) to 44 s (bands at 350 k-points) on 16 vCPUs (AMD EPYC), summing to 97 s.", "r²SCAN+U single point (10 atoms, 196 k-points, with the density of states on a finer mesh, spin-polarised): 2.5 min on 4 vCPUs (Intel Xeon).", "r²SCAN+U+SOC single point (10 atoms, 196 k-points, with the density of states on a finer mesh): 52 min on 4 vCPUs (Intel Xeon).", "Together these used 5.1 vCPU-hours."]}}